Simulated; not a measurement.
{"formula": "Y2BrCl2", "space_group": "C2/m", "property": "orbital make-up of the electronic states", "method": {"name": "r²SCAN+rVV10, with Löwdin's projections of the states", "program": "our DFT code", "known_error": "In our tests on 61 crystals, our DFT code and VASP agreed within 0.05 eV on a centre and 1 point on a share nine times in ten, but another choice of orbitals often changes a share by 10 to 60% of itself, and typically moves a centre by 0.1 eV, or by 0.3 for an early metal's d and 0.7 for a metal's p."}, "notes": ["Our DFT code projects the states on free atoms' orbitals, made orthogonal by Löwdin's method, and our own script averages over energy, so counts and shares are approximate.", "A shell's centre is the mean energy of the middle 80% of its filled states, over all its element's atoms, and its marks are the means around their 10% and 90% points. Its count includes its share of the bonds, so a formally empty shell has one too.", "Energies are from the valence-band top, and states are counted down to −17 eV. A shell may have gaps between its marks, so its centre is a mean and needn't be a level. Weight in a distant band can pull a mark far out, and the centre too.", "The shares of the highest filled and the lowest empty state are means over any states that are degenerate with them. Those within 0.3 eV can differ, since a flatter band nearby can outweigh that state.", "The rest of the states lies in shells that aren't named, such as most elements' outer s, or in no orbital, as between the atoms. Most metals' empty p shells aren't projected on, so their neighbours' counts and shares take in part of that weight.", "The d shell of Y is wide enough to take in part of the neighbours' states, so its weight in the filled states can be too high.", "These states are calculated without spin–orbit coupling, which would split Br 4p."], "caution": "The crystal's structure or ground state is in some doubt; see the notes after the results.", "values": {"filled_shells": {"Y 4d": {"electrons_per_atom": 1.8, "centre_eV": -2.47, "lower_mark_eV": -6.8, "upper_mark_eV": -0.1}, "Br 4p": {"electrons_per_atom": 5.4, "centre_eV": -4.64, "lower_mark_eV": -6.0, "upper_mark_eV": -3.7}, "Cl 3p": {"electrons_per_atom": 5.4, "centre_eV": -5.94, "lower_mark_eV": -7.1, "upper_mark_eV": -4.9}}, "shares_within_0.3_eV_of_the_valence_band_top_percent": {"Y 4d": 81, "Cl 3p": 4, "Br 4p": 2, "the rest": 13}, "shares_within_0.3_eV_of_the_conduction_band_bottom_percent": {"Y 4d": 86, "Cl 3p": 3, "Br 4p": 2, "the rest": 9}, "shares_of_the_highest_filled_state_percent": {"Y 4d": 84, "Cl 3p": 5, "the rest": 11}, "shares_of_the_lowest_empty_state_percent": {"Y 4d": 85, "Br 4p": 2, "Cl 3p": 1, "the rest": 12}}, "structure": {"cell": {"a": 15.039, "b": 3.864, "c": 10.283, "beta": 117.23}, "sites": [["Y", "4i", 0.0904, 0, 0.4511], ["Y", "4i", 0.3653, 0, 0.2136], ["Br", "4i", 0.1497, 0, 0.0134], ["Cl", "4i", 0.2713, 0, 0.3853], ["Cl", "4i", 0.4469, 0, 0.7563]], "relaxed_in": "r²SCAN+rVV10", "starting_structure": "a calculated one from the Open Quantum Materials Database"}, "ground_state": {"method": "r²SCAN+rVV10", "program": "our DFT code", "energy_above_hull_meV_per_atom": 0, "magnetic_order": "none"}, "notes_on_the_results": {"notes": ["The remaining notes are on the crystal's structure and ground state.", "The crystal's strongest bonds, judged by their lengths, formed layers before its relaxation, and now form a three-dimensional network.", "At its size, the gap in r²SCAN+rVV10 is typically 20 to 40% too narrow, by our tests, and can be under half the real one."]}, "run_times": {"this_property": ["Our DFT code, r²SCAN+rVV10 single point with density of states (10 atoms, 8×8×8 k-mesh, 15×15×15 k-mesh for the density of states): 2.0 min on 16 vCPUs (Intel Xeon)."]}}